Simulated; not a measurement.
{"formula": "K4ZnBi2", "space_group": "C222_1", "property": "second-order optical susceptibility", "method": {"name": "r²SCAN perturbation theory to third order, for the electrons at low frequency with the ions held, on the structure from r²SCAN+rVV10", "program": "The DFT code, with our own scripts for the figures over directions", "known_error": "In our tests on CdTe, ZnGeP₂, GaAs and ZnO, whose gaps in r²SCAN are under 1.5 eV, the largest entries were 1.2, 1.2, 1.35 and 3.2 times those measured with infrared light (ZnO's by Zu et al., arXiv:2304.14532), and a smaller entry was far rougher."}, "notes": ["The response has local fields but no excitons, and keeps r²SCAN's own gap, which is about 0.9 eV on its k-mesh, though a mesh can miss the band edges.", "d is half of χ⁽²⁾, in Voigt's notation with x, y and z along a, b and c. Symmetry, and Kleinman's at low frequency, gives the entries that aren't listed, and all change sign in the inverted crystal.", "A powder's d is Kurtz and Perry's root mean square over orientations, which ignores phase matching. The largest d is a size, without its sign.", "If spin–orbit coupling, which this response leaves out, makes the real gap narrower than r²SCAN's is without it, the electrons' response is probably larger, and if it closes or inverts the gap these values don't hold.", "The tests that give the known error had no compound of Bi.", "The remaining notes are on the crystal's structure and ground state.", "The ground state's two gaps alone don't show whether spin–orbit coupling has inverted the bands.", "Without spin–orbit coupling, the gap in r²SCAN+rVV10 of a compound of Pb, Bi or Po can be far wider than the real one, as it is in PbTe and Bi₂Te₃.", "With spin–orbit coupling a gap in r²SCAN+rVV10 is usually too narrow, unless the bands are inverted, so it needn't be nearer the real one than the gap without."], "caution": "Some of these results are doubtful; see the notes after them.", "values": {"powder_d_pm_per_V": 9.7, "largest_d_with_pump_and_harmonic_polarised_alike_pm_per_V": 13.3, "light_polarised_for_that_d": "at θ = 55° from z and φ = 45° from x", "d_pm_per_V": {"d14": 11.5}, "refractive_indices_for_light_polarised": {"along a": 2.347, "along b": 2.293, "along c": 2.922}, "miller_ratio_pm_per_V": 0.06}, "structure": {"cell": {"a": 6.237, "b": 10.455, "c": 17.098}, "sites": [["K", "4a", 0.1148, 0, 0], ["K", "4b", 0, -0.0011, 0.25], ["K", "8c", 0.1035, 0.3352, 0.8954], ["Zn", "4b", 0, 0.3353, 0.25], ["Bi", "8c", 0.1127, 0.326, 0.107]], "relaxed_in": "r²SCAN+rVV10", "starting_structure": "a measured one from the Crystallography Open Database"}, "ground_state": {"method": "r²SCAN+rVV10", "program": "dft", "energy_above_hull_meV_per_atom": 0, "magnetic_order": "none"}, "notes_on_the_results": {"notes": ["Miller's ratio is the powder's d over the cube of the mean linear susceptibility. The run bounds its own numerical error at 0.01 pm/V in an entry of d.", "A polar vibration, at 7 cm⁻¹, is too near zero to tell whether the crystal would distort."]}, "run_times": {"this_property": ["r²SCAN DFPT Raman tensors and χ⁽²⁾ with their ground state (14 atoms, 32 k-points, 324-point k-mesh for the density and further k-points of its own for the field's response): 25 min on 16 vCPUs (Intel Xeon)."]}}